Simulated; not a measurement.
{"formula": "CaMn4Si5O15", "space_group": "P-1", "property": "a calculation that gave no result", "of": {"calculation": "magnetocrystalline anisotropy", "settings": {"functional": "r2SCAN", "self-consistent": false}}, "method": {"name": "magnetocrystalline anisotropy, for the crystal as relaxed in r²SCAN+U (U = 1.7 eV on Mn)", "program": "dft"}, "notes": ["The remaining notes are on the crystal's structure and ground state.", "In our tests on oxides of divalent Mn or Ni, the gap in r²SCAN with a U was mostly too narrow, by up to 1.8 eV.", "r²SCAN+U can choose the wrong magnetic order, or give one to a crystal that really has none."], "structure": {"cell": {"a": 6.721, "b": 7.724, "c": 11.846, "alpha": 105.5, "beta": 92.39, "gamma": 93.79}, "sites": [["Ca", "2i", 0.1348, 0.0464, 0.192], ["Mn", "2i", 0.299, 0.3051, 0.4781], ["Mn", "2i", 0.3126, 0.4924, 0.7708], ["Mn", "2i", 0.3752, 0.683, 0.0552], ["Mn", "2i", 0.4671, 0.8828, 0.3517], ["Si", "2i", 0.0026, 0.7794, 0.3748], ["Si", "2i", 0.1377, 0.2705, 0.9704], ["Si", "2i", 0.2087, 0.4616, 0.2389], ["Si", "2i", 0.2533, 0.7466, 0.5896], ["Si", "2i", 0.3446, 0.9268, 0.8459], ["O", "2i", 0.0165, 0.5795, 0.2794], ["O", "2i", 0.0532, 0.7431, 0.5045], ["O", "2i", 0.0816, 0.7422, 0.0879], ["O", "2i", 0.1316, 0.3177, 0.1131], ["O", "2i", 0.1577, 0.9298, 0.352], ["O", "2i", 0.1985, 0.0563, 0.9354], ["O", "2i", 0.1994, 0.8638, 0.7222], ["O", "2i", 0.2354, 0.2017, 0.6313], ["O", "2i", 0.2467, 0.3269, 0.317], ["O", "2i", 0.3071, 0.5525, 0.6003], ["O", "2i", 0.3093, 0.4007, 0.9359], ["O", "2i", 0.3861, 0.7524, 0.8893], ["O", "2i", 0.3949, 0.6005, 0.2314], ["O", "2i", 0.4409, 0.8436, 0.5407], ["O", "2i", 0.4622, 0.9545, 0.1769]], "relaxed_in": "r²SCAN+U (U = 1.7 eV on Mn)", "starting_structure": "a measured one from the Crystallography Open Database"}, "ground_state": {"method": "r²SCAN+U", "program": "dft", "energy_above_hull_meV_per_atom": 0, "magnetic_order": "ferrimagnetic"}, "notes_on_the_results": {"notes": ["The anisotropy is not settled, since the spins' response to spin–orbit coupling comes out unstable. An unstable response may be the method's fault, or the calculated collinear order may be no minimum."]}, "run_times": {"this_calculation": ["r²SCAN single point with force-theorem magnetic anisotropy, stopped by an error, 3 runs (50 atoms, 18 k-points, spin-polarised): 4.0 to 6.5 min each on 16 vCPUs (AMD EPYC), summing to 15 min."]}}